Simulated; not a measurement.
{"formula": "CuS", "space_group": "Cmcm", "property": "relaxed structure and formation energy", "method": {"name": "r²SCAN", "program": "dft", "known_error": "On compounds other than oxides and halides in our tests, it missed measured formation enthalpies by 0.06 eV per atom and volumes by 1.6% on average. Its competing phases and elements may have used any of our builds. Put on one zero, their energies agreed within 0.13 meV per atom in nine of ten, but about one magnetic run in fifty ended in another state."}, "notes": ["A learned potential took the relaxation's first steps, and DFT finished it. No distortion of lower symmetry was looked for, except any that an order of spins or orbitals brings, so the crystal may be unstable against one.", "The hull is built from a list of measured and predicted phases of these elements, in the same method. Most of those were relaxed by a learned potential and then loosely by DFT, which in a few left the potential's cell as it was.", "In our tests the cohesive energies of 22 transition metals missed by 0.4 eV per atom on average, and a compound carries its elements' errors in proportion.", "The states at the Fermi level are averaged over about 0.1 eV.", "A label such as Cu1 counts that element's sites, in the structure's order.", "The formation energy is relative to fcc Cu and orthorhombic S₈.", "A real form can lie above another if it is made at high pressure or temperature. DFT can also misrank two forms, as r²SCAN puts rutile above anatase, and hcp Co above bcc."], "structure": {"cell": {"a": 3.76, "b": 6.549, "c": 16.327}, "sites": [["Cu", "4c", 0, 0.1372, 0.25], ["Cu", "8f", 0, 0.1627, 0.6072], ["S", "4c", 0, 0.8055, 0.25], ["S", "8f", 0, 0.4967, 0.5644]], "relaxed_in": "r²SCAN", "before_relaxation": {"source": "a measured one from the Crystallography Open Database", "space_group": "Cmcm", "cell": {"a": 3.763, "b": 6.568, "c": 16.225}, "sites": [["Cu", "4c", 0, 0.1377, 0.25], ["Cu", "8f", 0, 0.1628, 0.607], ["S", "4c", 0, 0.8068, 0.25], ["S", "8f", 0, 0.4992, 0.5627]]}}, "values": {"formation_energy_eV_per_atom": -0.285, "energy_above_hull_meV_per_atom": 8, "cohesive_energy_eV_per_atom": 3.71, "band_gap_eV": 0.0, "states_at_fermi_level_per_eV_per_atom": 0.28, "unenhanced_sommerfeld_coefficient_mJ_per_K2_per_mol_of_atoms": 0.66, "density_g_per_cm3": 4.74, "volume_Å3_per_atom": 16.75, "magnetic_order": "none", "dimensions_of_bonding": 3, "is_polar": false, "nearest_neighbours_Å": {"S–S": 2.1, "Cu–S": 2.17}, "neighbours": {"Cu1": "3 S (1 at 2.17 and 2 at 2.18 Å) [CuS₃ trigonal plane]", "Cu2": "4 S (2 at 2.28, 1 at 2.30 and 1 at 2.34 Å) [CuS₄ tetrahedron, angles 103 to 111°]", "S1": "5 Cu (1 at 2.17, 2 at 2.18 and 2 at 2.34 Å)", "S2": "1 S at 2.10 Å and 3 Cu (2 at 2.28 and 1 at 2.30 Å)"}, "shortest_distances_of_other_pairs_Å": {"Cu–Cu": 3.05}, "lowest_mixture_of_other_formulas": [{"formula": "Cu9S8", "space_group": "R3m", "share_of_atoms": 0.85, "formation_energy_eV_per_atom": -0.272, "structure_is_by_analogy": true}, {"formula": "CuS2", "space_group": "Pnnm", "share_of_atoms": 0.15, "formation_energy_eV_per_atom": -0.187, "structure_is_from": "the Materials Project"}], "energy_above_that_mixture_meV_per_atom": -26}, "measured": ["Measured at 8 K: a = 3.763 Å, b = 6.568 Å and c = 16.225 Å (Fjellvåg et al., Zeitschrift für Kristallographie 184, 111, 1988; COD 9008390). The relaxed volume is 0.3% larger. In the measured cell, the relaxed fractional coordinates put every atom within 0.04 Å of its measured place. One S atom's nearest S in the measured crystal lies at 2.03 Å, and in the relaxed one those two lie 2.10 Å apart. Either the calculation or the measurement may be at fault, since published coordinates are often much less sure than the cell.", "Measurements find no magnetic order, down to 1.47 K, by nuclear quadrupole resonance, on a powder (Gainov et al., arXiv:0809.0560, 2008).", "The measured superconducting critical temperature is 1.6 K (quoted by Kim et al., arXiv:2306.00261, 2023).", "The measured highest quadrupole resonance of its Cu atoms is 14.88 MHz, for ⁶³Cu, at the site with the higher frequency, at 4.2 K, by nuclear quadrupole resonance, on a powder (Gainov et al., arXiv:0809.0560, 2008).", "Measured on CuS (P63/mmc): cohesive energy 668 kJ/mol (heats of formation).", "Measured on CuS (P63/mmc): cohesive energy 670.2 kJ/mol (298.15 K, atomisation enthalpy at 298 K).", "Measured on CuS (covellite, P63/mmc): density 4.68 g/cm³ (specific gravity).", "Measured on CuS (P63/mmc): density 4.76 g/cm³.", "Measured on CuS (hexagonal, P63/mmc): density 4.6 g/cm³ (298 K).", "Measured on CuS (P63/mmc): formation enthalpy -53.1 kJ/mol (298 K).", "Measured on CuS (hexagonal, P63/mmc): formation enthalpy -53 kJ/mol.", "Measured: volume 16.71 Å³/atom (8 K, diffraction)."], "notes_on_the_results": {"notes": ["Through its 3 S, Cu1 shares corners with 12 Cu (Cu–S–Cu 85 to 120°). Through its 4 S, Cu2 shares corners with 10 Cu (Cu–S–Cu 85 to 170°).", "The crystal lies 8 meV per atom above another structure of this formula, one from our own calculations in space group R-3m. That structure has a formation energy of −0.293 eV per atom and 17.0 Å³ per atom, and is listed with 12 atoms in its primitive cell. On its own mesh of k-points, that structure's gap is zero in r²SCAN.", "The relaxed crystal is itself among the listed phases, one from the Materials Project, and the Materials Project or the COD lists a sample in its space group.", "No lower state came from starting with parallel spins.", "Its electrons could fill whole bands, but these overlap the next by at least 1.73 eV."]}, "run_times": {"relaxation_and_ground_state": ["r²SCAN single point, 4 runs (12 atoms): from 13 s (200 k-points, light settings) to 23 s (200 k-points, spin-polarised, light settings) on 4 vCPUs (AMD EPYC), summing to 72 s.", "r²SCAN single point (12 atoms, 507 k-points): 10 s on 16 vCPUs (AMD EPYC).", "r²SCAN relaxation, 2 runs (12 atoms, 4 steps): 8 s (200 k-points) and 15 s (507 k-points) on 16 vCPUs (AMD EPYC).", "r²SCAN single point with band energies (12 atoms, 216 k-points, bands at 230 k-points): 15 s on 16 vCPUs (AMD EPYC).", "Together these used 18 vCPU-minutes."]}}